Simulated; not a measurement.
{"formula": "Sc2PtAu", "space_group": "P4/mmm", "property": "plasma frequency and Fermi velocity", "method": {"name": "r²SCAN", "program": "The DFT code and BoltzTraP2 26.3.1", "known_error": "In our tests on 28 metals, its plasma frequencies missed the measured ones by 13% in the median and were mostly too high, most of all in the magnets Fe and FeSn, at 1.7 and 2.6 times the measured."}, "notes": ["BoltzTraP2 interpolated the bands from 1617 irreducible k-points. The sums over the Fermi surface are at 300 K, without spin–orbit coupling. The plasma frequency is Drude's, unscreened. All electrons are taken to have one mean free path λ, which isn't calculated. Correlations that make electrons heavier are left out."], "values": {"plasma_frequency_eV": 6.46, "rms_fermi_velocity_1e5_m_per_s": 7.03, "resistivity_times_mean_free_path_1e-16_ohm_m2": 8.52, "lowest_plasma_frequency_eV": 6.37, "highest_plasma_frequency_eV": 6.5, "resistivity_times_mean_free_path_along_best_axis_1e-16_ohm_m2": 8.37, "resistivity_times_mean_free_path_along_worst_axis_1e-16_ohm_m2": 8.83}, "structure": {"cell": {"a": 3.322, "c": 6.719}, "sites": [["Sc", "2g", 0, 0, 0.2399], ["Pt", "1c", 0.5, 0.5, 0], ["Au", "1d", 0.5, 0.5, 0.5]], "relaxed_in": "r²SCAN", "starting_structure": "a calculated one from the Alexandria database"}, "ground_state": {"method": "r²SCAN", "program": "dft", "energy_above_hull_meV_per_atom": 10, "magnetic_order": "none"}, "notes_on_the_results": {"notes": ["The plasma frequency is 6.50 eV in the ab plane and 6.37 along c, with a root mean square of 6.46. On their own k-mesh, these sums have 0.60 states per eV and atom at the Fermi level.", "The resistivity times λ is 8.37 × 10⁻¹⁶ Ω m² in the ab plane and 8.83 along c, with a harmonic mean of 8.52."]}, "run_times": {"this_property": ["r²SCAN single point with band energies, 6 runs (4 atoms, 576 k-points): from 7 s (bands at 105 k-points) to 17 s (bands at 654 k-points) on 4 vCPUs (AMD EPYC), summing to 79 s.", "r²SCAN single point with band energies (4 atoms, 576 k-points, bands at 1,617 k-points): 10 s on 16 vCPUs (AMD EPYC).", "BoltzTraP2, band interpolation and Boltzmann transport, 4 runs (4 atoms, 4 bands): from 15 s (105 irreducible k-points) to 35 s (1,617 irreducible k-points) on 4 vCPUs (AMD EPYC), summing to 85 s.", "Together these used 14 vCPU-minutes."]}}